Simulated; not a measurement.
{"series": "Capture at the levels of C_Al–N_O in α-Al₂O₃", "what_changes": "the charge", "about": "These values are gathered from the members' own records, and the series may have further members that aren't given here. A pair of members is compared in the methods that have both. The methods disagree on it if two put it in opposite orders, each by more than any stated margin, and it's otherwise too close to tell if one is within that margin. Signs are counted likewise. A percentage is null where the mean size is within the margin. Agreement between methods doesn't show that they're right.", "quantities": [{"quantity": "the level above the valence band, in eV", "methods_and_checks": ["DFT, in supercells of 120 to 224 sites, with the screened hybrid HSE06, r²SCAN with 1/ε∞ of exact exchange (DD-r²SCAN), the middle-range hybrid HISS and plain r²SCAN. Each has its own band edges and its own curves, along the line between the two charges' minima. A small v is a vacancy. HSE06's levels passed their lab check, missing 55 measured ones, mostly in Si, Ge and GaN, by 0.13 eV on average (10% of the gap), while HISS's and r²SCAN's failed it. HSE06's differences within a host missed by 0.14 eV, nearly their own mean size, its only three in oxides were about 0.4 eV too shallow, and no gate oxide or silicon nitride was checked."], "members": [{"member": "(+3/+2)", "note": "+3 is never the stable charge. +2 is never the stable charge. Its own record has further notes.", "HSE06": 1.34, "DD-r²SCAN": 2.41, "HISS": 1.94, "r²SCAN": 0.47}, {"member": "(+2/+1)", "note": "+2 is never the stable charge. +1 is never the stable charge. Its own record has further notes.", "HSE06": 1.67, "DD-r²SCAN": 2.47, "HISS": 2.24}, {"member": "(+1/0)", "note": "+1 is never the stable charge. Its own record has further notes.", "HSE06": 1.19, "DD-r²SCAN": 2.28, "HISS": 1.77, "r²SCAN": 0.57}, {"member": "(0/-1)", "note": "-1 is never the stable charge. Its own record has further notes. In C_Al–N_O(-1), C has left its site.", "HSE06": 5.8, "DD-r²SCAN": 6.79, "HISS": 6.43, "r²SCAN": 4.91}]}, {"quantity": "the mean of the two charges' relaxation energies, in eV", "methods_and_checks": ["DFT, in supercells of 120 to 224 sites, with the screened hybrid HSE06, r²SCAN with 1/ε∞ of exact exchange (DD-r²SCAN), the middle-range hybrid HISS and plain r²SCAN. Each has its own band edges and its own curves, along the line between the two charges' minima. A small v is a vacancy. These missed their lab check: 20 in HSE06, mostly in GaN, were too large by 0.17 eV on average (53% of their mean), as an offset and not a factor, though changes within a host were good to 28%."], "members": [{"member": "(+3/+2)", "note": "+3 is never the stable charge. +2 is never the stable charge. Its own record has further notes. r²SCAN's rests on an extended curve.", "HSE06": 2.1, "DD-r²SCAN": 2.35, "r²SCAN": 1.89}, {"member": "(+2/+1)", "note": "+2 is never the stable charge. +1 is never the stable charge. Its own record has further notes. r²SCAN's rests on an extended curve.", "HSE06": 3.21, "DD-r²SCAN": 3.69, "HISS": 3.73, "r²SCAN": 2.71}, {"member": "(+1/0)", "note": "+1 is never the stable charge. Its own record has further notes. r²SCAN's rests on an extended curve.", "HSE06": 1.36, "DD-r²SCAN": 1.64, "HISS": 1.64, "r²SCAN": 1.1}, {"member": "(0/-1)", "note": "-1 is never the stable charge. Its own record has further notes. In C_Al–N_O(-1), C has left its site.", "HSE06": 1.84, "DD-r²SCAN": 1.97, "r²SCAN": 1.82}]}, {"quantity": "the classical barrier to capturing a hole, in eV, where the level is in the gap and the curves give one under 2.5", "methods_and_checks": ["DFT, in supercells of 120 to 224 sites, with the screened hybrid HSE06, r²SCAN with 1/ε∞ of exact exchange (DD-r²SCAN), the middle-range hybrid HISS and plain r²SCAN. Each has its own band edges and its own curves, along the line between the two charges' minima. A small v is a vacancy. These missed their lab check: half of 16 in HSE06 were 0.12 to 2.3 eV where the measured activation energy is under 0.09, so a high one doesn't show that the real capture is slow."], "members": [{"member": "(+3/+2)", "note": "+3 is never the stable charge. +2 is never the stable charge. Its own record has further notes. In DD-r²SCAN the carrier moves to other atoms on the way to the valence band, and the curves follow it.", "DD-r²SCAN": 0.02, "HISS": 0.03}, {"member": "(+2/+1)", "note": "+2 is never the stable charge. +1 is never the stable charge. Its own record has further notes."}, {"member": "(+1/0)", "note": "+1 is never the stable charge. Its own record has further notes. HSE06's, DD-r²SCAN's, HISS's and r²SCAN's rest on an extended curve.", "HSE06": 0.0, "HISS": 0.01, "r²SCAN": 0.03}, {"member": "(0/-1)", "note": "-1 is never the stable charge. Its own record has further notes. In C_Al–N_O(-1), C has left its site."}]}]}